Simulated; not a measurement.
{"formula": "Sr2Hf3O8", "space_group": "C2/m", "property": "point defect", "of": {"defect": "La on Sr's site"}, "method": {"name": "r²SCAN supercell at one k-point, searched from several starting structures in PBEsol, corrected for its size, and set against HSE06's band edges", "program": "VASP 6.6.1, with our DFT code for the band edges and the permittivity, and pydefect 0.10.1 for the correction"}, "notes": ["Charges from +1 to −1 were calculated, in a supercell of 65 atoms whose images lie 9.9 Å apart. There, at one mean-value k-point, away from Γ, VASP relaxed ten defect structures with PBEsol, and then, with r²SCAN, the best at each charge that the defect held. A relaxation stops, often at its first step in the second functional, once it is predicted to gain under 4 meV more in the first or 8 meV in the second, and that gain is counted. One that runs out of steps may have up to 50 meV left. The size correction (after Kumagai and Oba) uses a static permittivity of 9.4 to 17.6 by axis.", "The remaining notes are on the crystal's structure and ground state.", "The gap in r²SCAN is typically 20 to 30% too narrow, by our tests."], "caution": "Some of these results are doubtful; see the notes after them.", "values": {"host_band_gap_eV": 5.95, "stable_charges": [1, 0], "further_charges_may_be_stable": true, "transition_levels": [{"charges": "+1/0", "above_valence_band_eV": 5.29, "below_conduction_band_eV": 0.67, "kind": "electron localised at the defect"}], "formation_energy_with_fermi_level_at_valence_band_top_eV": {"+1": -4.72, "0": 0.57}, "formation_energy_with_fermi_level_in_mid_gap_eV": -1.74, "growth_for_these_energies": {"favours_the_defect": "most", "chemical_potentials_from_elements_at_0_K_eV": {"La": -1.25, "Sr": -1.18}, "in_equilibrium_with": ["the phases into which the crystal would decompose, in its place", "solid HfO₂ from the Materials Project", "solid SrHfO₃ from the Materials Project", "solid Hf₆O (structure by analogy)", "solid La₂Hf₂O₇ from the Materials Project"]}, "unpaired_electrons": {"+1": 0, "0": 1}, "capture_of_a_carrier": {"charge_before": 0, "captures": "hole", "zero_phonon_line_eV": 5.29, "relaxation_energy_eV": 0.95, "mean_phonon_energy_meV": 62, "huang_rhys_factor": 15.4, "classical_barrier_to_nonradiative_capture_eV": 4.94, "emission_peak_if_radiative_eV": 4.34, "emission_width_at_300_K_eV": 0.63}}, "structure": {"cell": {"a": 11.859, "b": 6.515, "c": 5.451, "beta": 110.71}, "sites": [["Sr", "4i", 0.2798, 0, 0.8409], ["Hf", "2a", 0, 0, 0], ["Hf", "4h", 0, 0.2629, 0.5], ["O", "4i", 0.0961, 0, 0.4071], ["O", "4i", 0.3969, 0, 0.5445], ["O", "8j", 0.1027, 0.2169, 0.8912]], "relaxed_in": "r²SCAN", "starting_structure": "a calculated one from the Alexandria database"}, "ground_state": {"method": "r²SCAN", "program": "our DFT code", "energy_above_hull_meV_per_atom": 69, "magnetic_order": "none"}, "notes_on_the_results": {"notes": ["Aligned by the mean electrostatic potential, HSE06's valence-band top lies 0.73 eV below r²SCAN's, and its conduction-band bottom 0.37 eV above r²SCAN's, whose gap is 4.86 eV with the supercell's settings. These values leave out spin–orbit coupling, which hardly changes the ground state's gap. Unless it is said below, a deep level stays put while those edges move, so its depth changes by that edge's shift.", "At the level (+1/0) the electron is localised on a pair of Hf that were 3.23 Å apart. Its energy is taken from the orbital that it fills, in the distorted cell with that orbital empty, since r²SCAN would spread it out, and moves with the conduction-band bottom from r²SCAN to HSE06. It isn't known whether the defect can turn negative, since no starting structure put a second electron into the first one's distortion.", "At a charge of +1, it has 6 O at 2.39 to 2.55 Å, where Sr had 6 O at 2.46 to 2.63 Å. At a charge of 0 the defect has the localised electron. It is shared by two Hf, which close from 3.23 to 3.08 Å and hold 33% and 29% of its orbital.", "These energies put the crystal 69 meV per atom above its competing phases of other formulas, so it is taken as level with them, which narrows the chemical potentials' range or fixes them.", "At a charge of 0 the defect can capture a hole from the valence-band top, which frees 5.29 eV. The atoms then move, by 2.3 amu^½ Å in mass-weighted distance, and give 0.95 eV to phonons, so the emission peaks at 4.34 eV. Of that relaxation, 0.40 eV is the correction for the cell's size, mostly for the ions' polarisation beyond it. The motion and its forces are only those within the cell. By the forces that set off that motion, the phonons' mean energy is 62 meV, and so the Huang–Rhys factor is 15. That makes the band 0.57 eV wide at half its height in the cold, and 0.63 eV at 300 K. The two states' parabolas cross 4.9 eV up, which is the classical barrier to capture without light. Any error in HSE06's gap passes into these energies. Stiff modes rule the phonons' mean energy, so the Huang–Rhys factor is a lower bound. The hole is taken from its band's edge, though by this method it first traps itself in this crystal, by 0.79 eV, which would lower the zero-phonon line by as much. In our tests in GaN, this method's emission peaks were 0.15 to 0.9 eV too low.", "Where La has a partly filled d or f shell, its levels are less sure, since r²SCAN misplaces such a shell. At a charge of −1 the extra electrons spread widely from each of the search's usual starting structures that settled in PBEsol, whose conduction band lies too low. So four distorted starting structures were relaxed again at a k-point where that band lies 0.18 eV higher. None gave a settled structure with those electrons localised in the gap. A DX centre isn't ruled out.", "By this method an electron also traps itself in the perfect crystal, by 0.34 eV, so no more than the rest of its depth binds it to the defect.", "O₂ is taken as no richer than at 1000 K and 1 bar, and all else is at 0 K. With the Fermi level less than 4.72 eV above the valence-band top its energy is below zero, so it would form until it had pushed the Fermi level back. No growth is in equilibrium with so unstable a crystal. Its own atoms' chemical potentials are on average 0.07 eV higher than those that are used, and one element's may be many times that, which would shift the formation energies, but not the levels.", "Only the nearest neighbours are listed, so longer bonds may be left out. HSE06 often makes so wide a gap too narrow, by a few tenths of an eV or, in the widest, by over 2 eV, so levels may lie further from one edge or both than is given, and one just inside the true gap may be missed. The edges' error also passes into the formation energies of charged states, and of those with a shallow or localised carrier."], "on_the_method": {"known_error": "Twenty donors' levels were 0.15 eV from measured ones on average, but the seven deeper than 0.1 eV were 0.4 off and the worst 1.4; formation energies were 0.5 eV off for Schottky and Frenkel pairs, nearly all in halides, and a like calculation of neutral oxygen vacancies was 0.8 eV off."}}, "run_times": {"this_property": ["Our DFT code, r²SCAN single point (13 atoms, 48 k-points): 8 s on 4 vCPUs (Intel Xeon 6975P-C).", "Our DFT code, HSE06 single point with band energies (13 atoms, 30 k-points, bands at 5 k-points): 40 s on 16 vCPUs (AMD EPYC).", "Our DFT code, r²SCAN single point with band energies (13 atoms, 135 k-points, bands at 4 k-points): 20 s on 4 vCPUs (Intel Xeon 6975P-C).", "Our DFT code, r²SCAN DFPT Γ-point phonons, permittivity and Born charges with their ground state (13 atoms, 48 k-points, further k-points of its own for the field's response): 5 s on one H100 GPU.", "pydefect, finite-size charge corrections, 17 runs: 2 to 3 s each on 4 vCPUs (AMD EPYC), summing to 46 s.", "Its runs, timed or not, include those on the perfect crystal, and any on an element, but not those behind its hull of competing phases."]}}